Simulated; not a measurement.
{"formula": "K3Ac3SnS8", "space_group": "R-3m", "property": "electric field gradients and quadrupole couplings", "method": {"name": "r²SCAN+rVV10", "program": "dft", "known_error": "In our tests on 74 crystals, 83 quadrupole couplings of various elements lay typically 10% from the measured ones, and within 25% four times in five, though small ones can be far off."}, "notes": ["The gradients are for atoms at rest. Vzz is the tensor's principal value of largest size. A coupling is the size of eQVzz/h, for the isotope's tabulated quadrupole moment Q (Stone, IAEA, INDC(NDS)-0833, 2021). A site's number counts its element's sites in the structure's order.", "Spin–orbit coupling is left out, which can move the gradients at and beside Sn. In our tests it moved some heavy elements' by next to nothing, and Bi's in Bi₂Se₃ by over half.", "We haven't compared a gradient at Ac with measurement, so the known error doesn't cover it.", "The remaining notes are on the crystal's structure and ground state.", "The gap in r²SCAN+rVV10 is typically 20 to 30% too narrow, by our tests."], "values": {"sites": {"K": {"Vzz_1e21_V_per_m2": -1.57, "asymmetry": 0.38, "Vzz_axis": "at 39° to its shortest bond (to S)", "isotope": "39K", "quadrupole_coupling_size_MHz": 2.28, "highest_NQR_line_MHz": 1.17}, "Ac": {"Vzz_1e21_V_per_m2": 27.0, "asymmetry": 0.35}, "Sn": {"Vzz_1e21_V_per_m2": -0.78, "asymmetry": 0.0}, "S1": {"Vzz_1e21_V_per_m2": 1.53, "asymmetry": 0.0, "isotope": "33S", "quadrupole_coupling_size_MHz": 2.57, "highest_NQR_line_MHz": 1.29}, "S2": {"Vzz_1e21_V_per_m2": 10.3, "asymmetry": 0.07, "isotope": "33S", "quadrupole_coupling_size_MHz": 17.2, "highest_NQR_line_MHz": 8.62}}}, "structure": {"cell": {"a": 8.555, "c": 22.156}, "sites": [["K", "9d", 0.5, 0, 0.5], ["Ac", "9e", 0.5, 0, 0], ["Sn", "3a", 0, 0, 0], ["S", "6c", 0, 0, 0.2603], ["S", "18h", 0.1472, 0.8528, 0.0669]], "relaxed_in": "r²SCAN+rVV10", "starting_structure": "a calculated one from the Alexandria database"}, "ground_state": {"method": "r²SCAN+rVV10", "program": "dft", "energy_above_hull_meV_per_atom": 92, "magnetic_order": "none"}, "run_times": {"this_property": ["r²SCAN+rVV10 single point with electric field gradients (15 atoms, 108 k-points): 39 s on 4 vCPUs (Intel Xeon)."]}}